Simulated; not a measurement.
{"formula": "Ni(SO4)2", "space_group": "R3", "property": "orbital make-up of the electronic states", "method": {"name": "r²SCAN+U (U = 2.4 eV on Ni), with Löwdin's projections of the states", "program": "our DFT code", "known_error": "In our tests on eleven compounds of Cr to Ni, VASP's U, which acts on other orbitals than our DFT code's, gave the d states 1 to 9 points more of the valence edge, in one made the lowest empty state another band's, and moved the d states' centre up by up to 0.4 eV and the anion's p down by up to 0.6 in the five where those were compared, while another choice of orbitals often changes a share by 10 to 60% of itself."}, "notes": ["Our DFT code projects the states on free atoms' orbitals, made orthogonal by Löwdin's method, and our own script averages over energy, so counts and shares are approximate.", "A shell's centre is the mean energy of the middle 80% of its filled states, over all its element's atoms, and its marks are the means around their 10% and 90% points. Its count includes its share of the bonds, so a formally empty shell has one too.", "What a shell has below the lowest energy that is counted, as in the 2s bands of N, O and F, is left out, so its count can be short.", "Energies are from the valence-band top, and states are counted down to −12 eV. A shell may have gaps between its marks, so its centre is a mean and needn't be a level. Weight in a distant band can pull a mark far out, and the centre too.", "The U lowers the filled states of the shell that it acts on and raises the empty ones, so these figures depend on its size.", "The shares of the highest filled and the lowest empty state are means over any states that are degenerate with them. Those within 0.3 eV can differ, since a flatter band nearby can outweigh that state.", "The rest of the states lies in shells that aren't named, such as most elements' outer s, or in no orbital, as between the atoms. Most metals' empty p shells aren't projected on, so their neighbours' counts and shares take in part of that weight.", "The remaining notes are on the crystal's structure and ground state.", "In our tests on oxides, the gap in r²SCAN with a U missed measured ones by 0.5 eV on average, and was about as often too wide as too narrow.", "r²SCAN+U can choose the wrong magnetic order, or give one to a crystal that really has none."], "caution": "The crystal's structure or ground state is in some doubt; see the notes after the results.", "values": {"filled_shells": {"Ni 3d": {"electrons_per_atom": 8.1, "centre_eV": -2.56, "lower_mark_eV": -5.3, "upper_mark_eV": -0.9}, "S 3p": {"electrons_per_atom": 1.2, "centre_eV": -6.15, "lower_mark_eV": -7.4, "upper_mark_eV": -3.0}, "O 2p": {"electrons_per_atom": 4.8, "centre_eV": -3.19, "lower_mark_eV": -7.2, "upper_mark_eV": -0.5}}, "shares_within_0.3_eV_of_the_valence_band_top_percent": {"O 2p": 86, "Ni 3d": 13, "the rest": 1}, "shares_within_0.3_eV_of_the_conduction_band_bottom_percent": {"O 2p": 95, "Ni 3d": 4, "the rest": 1}, "shares_of_the_highest_filled_state_percent": {"O 2p": 84, "Ni 3d": 15, "the rest": 1}, "shares_of_the_lowest_empty_state_percent": {"O 2p": 93, "Ni 3d": 5, "the rest": 1}, "other_spins_edge_below_the_valence_band_top_eV": 0.07, "other_spins_edge_above_the_conduction_band_bottom_eV": 4.16, "top_and_bottom_have_opposite_spins": true}, "structure": {"cell": {"a": 8.414, "c": 22.317}, "sites": [["Ni", "3a", 0, 0, 0], ["Ni", "3a", 0, 0, 0.2063], ["Ni", "3a", 0, 0, 0.4924], ["S", "9b", 0.0073, 0.7102, 0.597], ["S", "9b", 0.019, 0.2945, 0.0986], ["O", "9b", 0.0077, 0.799, 0.5413], ["O", "9b", 0.0313, 0.2056, 0.4368], ["O", "9b", 0.0884, 0.2282, 0.0507], ["O", "9b", 0.1029, 0.2555, 0.7585], ["O", "9b", 0.1265, 0.47, 0.8243], ["O", "9b", 0.1589, 0.7032, 0.9273], ["O", "9b", 0.1688, 0.7451, 0.3142], ["O", "9b", 0.1917, 0.7492, 0.612]], "relaxed_in": "r²SCAN+U (U = 2.4 eV on Ni)", "starting_structure": "a calculated one from the Materials Project"}, "ground_state": {"method": "r²SCAN+U", "program": "our DFT code", "energy_above_hull_meV_per_atom": 167, "magnetic_order": "ferrimagnetic"}, "notes_on_the_results": {"notes": ["The remaining notes are on the crystal's structure and ground state.", "The electrons with a U may settle in several states, and this is the lowest that a search found in this cell."]}, "run_times": {"this_property": ["Our DFT code, r²SCAN+U single point with density of states (33 atoms, 5×5×5 k-mesh, 8×8×8 k-mesh for the density of states, spin-polarised): 4.6 min on 16 vCPUs (AMD EPYC)."]}}